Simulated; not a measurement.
{"formula": "LaNiO3", "space_group": "P4/mbm", "property": "relaxed structure and formation energy", "method": {"name": "r²SCAN+U (U = 2.4 eV on Ni)", "program": "dft", "known_error": "On oxides and halides with a U in our tests, it missed measured formation enthalpies by 0.03 eV per atom and volumes by 1% on average. Its competing phases and elements may have used any of our builds. Put on one zero, their energies agreed within 0.13 meV per atom in nine of ten, but about one magnetic run in fifty ended in another state."}, "notes": ["A learned potential took the relaxation's first steps, and DFT finished it. No distortion of lower symmetry was looked for, except any that an order of spins or orbitals brings, so the crystal may be unstable against one.", "The hull is built from a list of measured and predicted phases of these elements, in the same method. Most of those were relaxed by a learned potential and then loosely by DFT, which in a few left the potential's cell as it was.", "The energies of the metals with a U, and of O₂, F₂ and Cl₂, each have a shift that is fitted to measured formation enthalpies.", "The states at the Fermi level are averaged over about 0.1 eV.", "A label such as O1 counts that element's sites, in the structure's order.", "The formation energy is relative to double hcp La, Ni's fitted energy and O₂'s fitted energy.", "r²SCAN+U can choose the wrong magnetic order, or give one to a crystal that really has none."], "caution": "Some of these results are doubtful; see the notes after them.", "structure": {"cell": {"a": 5.4, "c": 3.882}, "sites": [["La", "2c", 0, 0.5, 0.5], ["Ni", "2a", 0, 0, 0], ["O", "2b", 0, 0, 0.5], ["O", "4g", 0.2155, 0.7155, 0]], "relaxed_in": "r²SCAN+U (U = 2.4 eV on Ni)", "before_relaxation": {"source": "a calculated one from the Alexandria database", "space_group": "P4/mbm", "cell": {"a": 5.442, "c": 3.919}, "sites": [["La", "2c", 0, 0.5, 0.5], ["Ni", "2a", 0, 0, 0], ["O", "2b", 0, 0, 0.5], ["O", "4g", 0.2078, 0.7078, 0]]}}, "values": {"formation_energy_eV_per_atom": -2.463, "energy_above_hull_meV_per_atom": 15, "band_gap_eV": 0.0, "states_at_fermi_level_per_eV_per_atom": 0.12, "unenhanced_sommerfeld_coefficient_mJ_per_K2_per_mol_of_atoms": 0.28, "density_g_per_cm3": 7.2, "volume_Å3_per_atom": 11.32, "magnetic_order": "ferromagnetic", "kind_of_order_is_decided_in_this_method": true, "net_moment_μB_per_formula_unit": 1.0, "dimensions_of_bonding": 3, "is_polar": false, "nearest_neighbours_Å": {"Ni–O": 1.93, "La–O": 2.54}, "neighbours": {"La": "12 O (4 at 2.54, 4 at 2.70 and 4 at 2.91 Å) [LaO₁₂ cuboctahedron]", "Ni": "6 O (4 at 1.93 and 2 at 1.94 Å) [NiO₆ octahedron]", "O1": "2 Ni at 1.94 Å (180° apart) and 4 La at 2.70 Å", "O2": "2 Ni at 1.93 Å (164° apart) and 4 La (2 at 2.54 and 2 at 2.91 Å)"}, "shortest_distances_of_other_pairs_Å": {"La–Ni": 3.33, "La–La": 3.82, "Ni–Ni": 3.82}, "lowest_mixture_of_other_formulas": [{"formula": "La2O2(O2)", "space_group": "C2/m", "share_of_atoms": 0.36, "formation_energy_eV_per_atom": -3.24, "structure_is_by_analogy": true}, {"formula": "La4Ni3O10", "space_group": "Cmce", "share_of_atoms": 0.34, "formation_energy_eV_per_atom": -2.717, "structure_is_from": "the Materials Project"}, {"formula": "Ni7O8", "space_group": "Fm-3m", "share_of_atoms": 0.3, "formation_energy_eV_per_atom": -1.166, "structure_is_from": "our own calculations"}], "energy_above_that_mixture_meV_per_atom": -23}, "measured": ["Measured on LaNiO3 (R-3c): Sommerfeld coefficient 2.34 mJ/(K² mol of atoms) (on a single crystal).", "Measured on LaNiO3 (R-3c): band gap 0 eV (a metal, no gap).", "Measured on LaNiO3 (phase not stated): band gap 0 eV (metallic, no gap).", "Measured on LaNiO3 (perovskite, R-3c): density 7.212 g/cm³ (from unit-cell volume).", "Measured on LaNiO3 (rhombohedral, R-3c): density 7.219 g/cm³.", "Measured on LaNiO3 (R-3c): volume 11.30 Å³/atom (diffraction).", "Measured on LaNiO3 (R-3c): volume 11.25 Å³/atom (diffraction)."], "notes_on_the_results": {"notes": ["Through its 12 O, La shares faces with 6 La and 8 Ni, and corners with 12 La. Through its 6 O, Ni shares faces with 8 La, and corners with 6 Ni (Ni–O–Ni 164 to 180°).", "The crystal lies 15 meV per atom above another structure of this formula, a measured one (COD 1000308) in space group R-3c. That structure has a formation energy of −2.478 eV per atom and 11.4 Å³ per atom, and is listed with 10 atoms in its primitive cell. On its own mesh of k-points, that structure's gap is zero in r²SCAN+U (a full calculation may find another magnetic order, and a gap that differs by about 1 eV).", "The Ni ions lie on a symmetry axis and, by a rough count from the net moment, may have their d level partly filled, and no run started from a Jahn–Teller distortion that alternates from ion to ion. So r²SCAN+U could have missed a gap that needs such a distortion, or an order of the orbitals or charges.", "Occupations of the d shells' natural orbitals, out of 1 for each spin, with U = 2.4 eV on Ni: Ni, majority 1.00 × 3, 0.85, 0.84 and minority 1.00 × 2, 0.99, 0.25, 0.24.", "The electrons with a U may settle in several states, and this is the lowest that a search found in this cell.", "Its electrons could fill whole bands, but these overlap the next by at least 1.62 eV.", "The crystal comes out as a metal with its U, which suits insulators: a U favours moments, and an order of charges or orbitals that would open a gap can be missed."]}, "run_times": {"relaxation_and_ground_state": ["The learned potential PET-OMat, first guess at the structure, which DFT may not use (10 atoms): 10 s on 4 vCPUs (AMD EPYC).", "r²SCAN+U single point, 31 runs: from 7 s (10 atoms, 48 k-points, spin-polarised, light settings) to 31 s (20 atoms, 90 k-points, spin-polarised, light settings) on 4 vCPUs (AMD EPYC), summing to 7.6 min.", "r²SCAN+U single point, 3 runs (spin-polarised): from 17 s (20 atoms, 400 k-points) to 31 s (40 atoms, 196 k-points) on 16 vCPUs (AMD EPYC), summing to 66 s.", "r²SCAN+U search for the lowest filling of the orbitals, 3 runs (10 atoms, 36 k-points, spin-polarised, light settings): 8 to 21 s each on 4 vCPUs (AMD EPYC), summing to 49 s.", "r²SCAN+U relaxation, 5 runs (spin-polarised): from 11 s (10 atoms, 320 k-points, 5 steps) to 54 s (20 atoms, 400 k-points, 5 steps) on 16 vCPUs (AMD EPYC), summing to 2.6 min.", "r²SCAN+U single point with band energies, 3 runs (10 atoms, 784 k-points, spin-polarised): from 10 s (bands at 6 k-points) to 15 s (bands at 198 k-points) on 16 vCPUs (AMD EPYC), summing to 36 s.", "Together these used 1.7 vCPU-hours."]}}